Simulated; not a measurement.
{"title": "On CdF₂(111), one Cd atom takes 1 C₂H₅ in exchange for the surface's halide", "sort": "ligand exchange", "process": "A model of a step in thermal atomic layer etching. Materials and reagents are varied systematically, so this pair needn't be a known or workable etch.", "surface": "CdF₂(111). The reacting atom is one of the top Cd atoms, chosen for its low coordination. It starts with 7 F as neighbours, of which no F is terminal.", "notation": "Each energy is that of its equation's right side less the left, so it's negative where energy is released. What isn't in square brackets is a gas.", "series": [{"series": "On fluorides and fluorinated surfaces, a metal atom takes 1 C₂H₅ in exchange for the surface's halide", "what_changes": "the surface", "here": "CdF₂(111)"}, {"series": "On the (111) face of a fluorite difluoride, a metal atom takes 1 C₂H₅ in exchange for the surface's halide", "what_changes": "the compound", "here": "CdF₂"}, {"series": "On CdF₂(111), one Cd atom takes 1 of an anionic ligand in exchange for the surface's halide", "what_changes": "the ligand", "here": "C₂H₅"}, {"series": "On CdF₂(111), one Cd atom takes one C₂H₅ after another", "what_changes": "their number", "here": 1}], "method": {"slab": "The slab was cut from the crystal, at r²SCAN+rVV10's lattice, as a stoichiometric and nonpolar one whose ending the learned potential PET-MAD chose. Both its sides were relaxed in r²SCAN+rVV10 before its lowest atoms were held. For this record DFT relaxed all but the 24 held atoms of the slab's 108 (Cd₃₆F₇₂), in a periodic cell of 13.14 by 13.14 Å at 60° (1.50 nm²) that is 27.5 Å high.", "dft": "Plane-wave PAW DFT in our DFT code, with a cutoff of 570 eV (around which the plane waves fade out), the Γ point alone, Gaussian smearing of 0.02 eV and a dipole correction. Each gas is one molecule in a box, at the same cutoff. Structures were converged on r²SCAN+rVV10's own forces, to 0.03 eV/Å unless a doubt says otherwise, by our optimiser, in which a learned potential only chooses the next point. Each energy is then a single point with a search for lower electronic states, magnetic ones included. The values in HSE06-D3(BJ), rev-vdW-DF2, RPBE and ωB97M-V are such single points on r²SCAN+rVV10's structures, and not those methods' own minima or saddles. RPBE has no dispersion term, so can put a state that dispersion binds, as it does a large adsorbed molecule, far too high.", "search": "Each changed surface was searched with the potential PET-MAD-S 1.6, learned from r²SCAN without spin, with D3(BJ) added, in 144 to 480 relaxations from random starts, short hot dynamics, ligands placed anew and hops of anions. Only forms in which every ligand is whole and bonded to the reacting atom, and no other metal atom has moved by over 1.6 Å, were counted. Those counts include a deeper search, from new starts and with more moves of anions, for the surface without its Cd atom and 2 F. The vacancy was also searched without the limit on moves, which gained 0.1 eV at most. More starts were then made from these states' forms and their relatives' (with other ligands, or more or fewer, on this slab or a like one), and most were first relaxed and ranked with a second learned potential. Such a start led DFT to the given form of [the surface with 1 C₂H₅ on its Cd atom and 1 F fewer]. This record's counts and times leave out that ranking, and the starts that weren't kept. Molecules' shapes and spins were searched with the learned potential OrbMol-v2. DFT relaxed the lowest one or few of each, and its own lowest is given. A lower form may exist.", "crystal": "The bulk crystal is CdF₂ in the space group Fm-3m, relaxed in r²SCAN+rVV10, with a 7×7×7 mesh of k-points."}, "known_errors": ["This sort missed our check against the temperatures at which chlorosilanes and TiCl₄ begin to etch fluoride powders, which tests only an order. Over 17 cases, the energy of an atom's whole removal from one flat face in r²SCAN+rVV10 put 28 of 38 like pairs (74%) in the measured order, where the mark was 75% and chance gives 50%. Those cases rest on seven slabs, and no other ligand or sort of surface was tested.", "A search with twice the effort and another seed led DFT to a form of one of the changed surfaces over 0.1 eV lower in 11 of 46 repeated cases (by up to 1.33 eV). Those repeats were made without any deeper search. On halides, slabs with 1.5 to 2.1 times the atoms changed 12 cases' energies by 0.076 eV on average (2.1% of their mean size), and by at most 0.22. VASP, on the same structures and where it found the same total moments, changed 26 cases' energies by 0.035 eV on average (1.3% of their mean size), and by at most 0.18. A finer k-mesh changed 24 cases' energies by 0.007 eV on average (0.2% of their mean size), and by at most 0.08.", "With two or more ligands on the atom, one search alone can miss a far lower form. ", "Molecules and crystals passed our check of the changes between like cases, against measured or tabulated enthalpies, which include the vibrations that these energies lack. r²SCAN+rVV10's mean errors, with their shares of the enthalpies' mean size, were 0.17 eV (5%) for 19 sublimations of halides, 0.10 eV (9%) for 13 gaseous dimers and adducts, 0.31 eV (33%) for 9 gas reactions that each exchange two to four F for Cl (half of it from InF₃ alone) and 0.33 eV (35%) for 4 reactions that form gaseous acetylacetonates. In the first two groups its values mostly lie above the enthalpies. On r²SCAN+rVV10's structures the four shares were 4, 8, 50 and 52% in HSE06-D3(BJ); 11, 10, 39 and 46% in rev-vdW-DF2; 43, 42, 41 and 53% in RPBE; 4, 5, 35 and 24% in ωB97M-V.", "Energies are electronic ones, extrapolated to no smearing, with no zero-point, thermal or entropy terms and no spin–orbit coupling. They hold for this slab and coverage, and the slab's size wasn't varied for this case.", "These are differences between minima. No barrier was calculated, nor any decomposition of the ligands, and each gas is the one written molecule, though some would condense or form larger ones."], "values": [{"quantity": "energy to take up the last ligand from its acid", "definition": "[the starting surface] + C₂H₆ → [the surface with 1 C₂H₅ on its Cd atom and 1 F fewer] + HF", "eV": {"r²SCAN+rVV10": 2.11, "HSE06-D3(BJ)": 1.9, "rev-vdW-DF2": 1.88, "RPBE": 2.23, "ωB97M-V": 2.15}, "agreement": "The 4 methods with dispersion agree on the sign, and span 0.27 eV, or 13% of r²SCAN+rVV10's value. RPBE, without dispersion, has the same sign as r²SCAN+rVV10."}, {"quantity": "energy for the atom to leave with its ligands", "definition": "[the surface with 1 C₂H₅ on its Cd atom and 1 F fewer] → [the surface without its Cd atom and 2 F] + CdF(C₂H₅)", "eV": {"r²SCAN+rVV10": 3.21, "HSE06-D3(BJ)": 2.75, "rev-vdW-DF2": 2.35, "ωB97M-V": 3.11}}, {"quantity": "energy for the atom to leave as its plain halide", "definition": "[the starting surface] → [the surface without its Cd atom and 2 F] + CdF₂", "eV": {"r²SCAN+rVV10": 4.79, "HSE06-D3(BJ)": 4.23, "rev-vdW-DF2": 3.79, "RPBE": 2.42, "ωB97M-V": 4.73}, "agreement": "The 4 methods with dispersion agree on the sign, and span 1.00 eV, or 21% of r²SCAN+rVV10's value. RPBE, without dispersion, has the same sign as r²SCAN+rVV10."}, {"quantity": "energy of the whole removal from this site", "definition": "[the starting surface] + C₂H₆ → [the surface without its Cd atom and 2 F] + CdF(C₂H₅) + HF", "eV": {"r²SCAN+rVV10": 5.33, "HSE06-D3(BJ)": 4.66, "rev-vdW-DF2": 4.23, "RPBE": 2.95, "ωB97M-V": 5.26}, "agreement": "The 4 methods with dispersion agree on the sign, and span 1.10 eV, or 21% of r²SCAN+rVV10's value. RPBE, without dispersion, has the same sign as r²SCAN+rVV10."}, {"quantity": "energy of the whole removal from the bulk crystal", "definition": "[one Cd atom's share of the bulk crystal] + C₂H₆ → CdF(C₂H₅) + HF", "eV": {"r²SCAN+rVV10": 3.85, "HSE06-D3(BJ)": 3.39, "rev-vdW-DF2": 2.98, "RPBE": 2.04, "ωB97M-V": 3.74}, "agreement": "The 4 methods with dispersion agree on the sign, and span 0.87 eV, or 23% of r²SCAN+rVV10's value. RPBE, without dispersion, has the same sign as r²SCAN+rVV10."}, {"quantity": "energy to take up the last ligand from another reagent", "definition": "[the starting surface] + Zn(C₂H₅)₂ → [the surface with 1 C₂H₅ on its Cd atom and 1 F fewer] + ZnF(C₂H₅)", "eV": {"r²SCAN+rVV10": 0.8, "HSE06-D3(BJ)": 0.69, "rev-vdW-DF2": 0.61, "ωB97M-V": 0.89}}, {"quantity": "energy of the whole removal from this site by that reagent", "definition": "[the starting surface] + Zn(C₂H₅)₂ → [the surface without its Cd atom and 2 F] + CdF(C₂H₅) + ZnF(C₂H₅)", "eV": {"r²SCAN+rVV10": 4.01, "HSE06-D3(BJ)": 3.44, "rev-vdW-DF2": 2.96, "RPBE": 1.67, "ωB97M-V": 4.0}, "agreement": "The 4 methods with dispersion agree on the sign, and span 1.05 eV, or 26% of r²SCAN+rVV10's value. RPBE, without dispersion, has the same sign as r²SCAN+rVV10."}], "notes": ["In the search for the surface with 1 C₂H₅ on its Cd atom and 1 F fewer, the learned potential met a form 1.22 eV below the given one, in which a ligand broke up or bonded to another atom than a metal's, and which DFT didn't calculate. That form was passed over, so the state may be metastable."], "states": {"about": "All of these are r²SCAN+rVV10's, unless a key names another method. An atom's number is its place in the cell, and a bonded neighbour is any atom within about 1.3 times the sum of the covalent radii. A slab's gap and edges are those of the whole thin slab at its k-points, surface states and underside included, so they aren't the material's own. Where a molecule has no bound empty level, its LUMO is a state of its box. The dipole is the whole cell's, and is positive where its positive end is on top. Numbers differ from state to state. Positions are those of the reacting atom, its ligands and their bonded neighbours, or of the atoms around a vacancy, with the vacuum along +z.", "each": [{"state": "the starting surface", "formula": "Cd₃₆F₇₂", "bonded_neighbours_Å": {"Cd30": "F82 2.32, F85 2.32, F83 2.33, F94 2.33, F49 2.33, F80 2.33, F92 2.33"}, "bonds_that_tie_it_to_the_surface_Å": {"Cd30": [2.32, 2.32, 2.33, 2.33, 2.33, 2.33, 2.33]}, "bader_charges_e": {"Cd30": 1.53}, "gap_eV": {"r²SCAN+rVV10": 3.99, "HSE06-D3(BJ)": 5.39}, "band_edges_from_the_vacuum_eV": {"r²SCAN+rVV10": {"highest_filled": -8.62, "lowest_empty": -4.63}, "HSE06-D3(BJ)": {"highest_filled": -9.58, "lowest_empty": -4.19}}, "dipole_e_Å": 0.01, "positions_Å": "Cd30 3.29 5.69 13.00; F49 1.09 5.69 12.21; F80 3.29 5.69 10.67; F82 4.38 3.79 12.22; F83 4.38 7.59 12.22; F85 2.19 7.59 13.78; F92 2.18 3.79 13.78; F94 5.47 5.69 13.78"}, {"state": "the surface with 1 C₂H₅ on its Cd atom and 1 F fewer", "formula": "Cd₃₆C₂H₅F₇₁", "other_starts_relaxed_by_dft_lie_higher_by_eV": [0.07, 0.63, 0.65, 0.74], "bonded_neighbours_Å": {"Cd30": "C108 2.20, F82 2.29, F80 2.42, F83 2.49, F93 2.50, F91 2.52, F49 2.52"}, "bonds_that_tie_it_to_the_surface_Å": {"Cd30": [2.29, 2.42, 2.49, 2.5, 2.52, 2.52]}, "ligands'_bonds_to_metal_atoms_Å": ["C₂H₅: C108–Cd30 2.20"], "rise_from_its_starting_place_Å": 0.2, "bader_charges_e": {"Cd30": 1.2, "C108": -0.24, "sum over the ligands": -0.33}, "gap_eV": {"r²SCAN+rVV10": 1.3, "HSE06-D3(BJ)": 2.16}, "band_edges_from_the_vacuum_eV": {"r²SCAN+rVV10": {"highest_filled": -5.84, "lowest_empty": -4.53}, "HSE06-D3(BJ)": {"highest_filled": -6.31, "lowest_empty": -4.14}}, "dipole_e_Å": 0.05, "positions_Å": "Cd30 3.29 5.66 13.19; F49 0.96 5.73 12.23; F80 3.28 5.70 10.78; F82 4.36 3.83 12.32; F83 4.38 7.70 12.28; F91 2.05 3.56 13.83; F93 5.71 5.71 13.82; C108 2.44 6.64 14.96; C109 2.76 8.10 15.27; H110 1.36 6.46 15.00; H111 2.85 6.01 15.76; H112 2.14 8.79 14.67; H113 3.83 8.34 15.12; H114 2.54 8.39 16.30"}, {"state": "C₂H₆", "formula": "C₂H₆", "bonded_neighbours_Å": {"H1": "C2 1.09"}, "bader_charges_e": {"H1": -0.02, "C2": 0.06}}, {"state": "HF", "formula": "HF", "bonded_neighbours_Å": {"H1": "F2 0.92"}}, {"state": "the surface without its Cd atom and 2 F", "formula": "Cd₃₅F₇₀", "other_starts_relaxed_by_dft_lie_higher_by_eV": [0.18, 0.27], "bonded_neighbours_Å": {"F79": "Cd29 2.22, Cd6 2.25, Cd28 2.25", "F82": "Cd30 2.22, Cd7 2.22, Cd29 2.38", "F48": "Cd24 2.19, Cd23 2.25, Cd6 2.33", "F81": "Cd34 2.19, Cd32 2.25, Cd28 2.33", "F90": "Cd32 2.18, Cd23 2.18", "Cd23": "F90 2.18, F48 2.25, F88 2.33, F73 2.34, F49 2.37, F78 2.39", "Cd32": "F90 2.18, F81 2.25, F93 2.33, F83 2.34, F80 2.37, F78 2.39", "Cd7": "F82 2.22, F44 2.24, F71 2.24, F86 2.27, F45 2.28, F91 2.31"}, "gap_eV": {"r²SCAN+rVV10": 3.49, "HSE06-D3(BJ)": 4.94}, "dipole_e_Å": 0.08, "positions_Å": "Cd7 3.45 9.62 12.95; Cd23 0.04 3.79 13.03; Cd32 3.27 1.93 13.03; F48 0.89 5.75 12.31; F79 3.29 5.69 10.60; F81 4.53 3.65 12.31; F82 4.47 7.74 12.34; F90 1.91 3.31 14.03"}, {"state": "CdF(C₂H₅)", "formula": "CdC₂H₅F", "bonded_neighbours_Å": {"Cd1": "F2 1.95, C3 2.10"}, "bader_charges_e": {"Cd1": 0.93, "C3": -0.22}, "homo_lumo_gap_eV": {"r²SCAN+rVV10": 5.5, "HSE06-D3(BJ)": 6.09}, "positions_Å": "Cd1 7.82 9.08 7.61; F2 6.14 9.85 6.98; C3 9.63 8.26 8.28; C4 9.92 6.87 7.72; H5 9.57 8.24 9.37; H6 10.41 8.96 8.00; H7 9.15 6.14 8.00; H8 10.87 6.49 8.11; H9 9.99 6.87 6.63"}, {"state": "CdF₂", "formula": "CdF₂", "bonded_neighbours_Å": {"Cd1": "F3 1.92, F2 1.92"}, "bader_charges_e": {"Cd1": 1.34, "F3": -0.67}}, {"state": "Zn(C₂H₅)₂", "formula": "ZnC₄H₁₀", "bonded_neighbours_Å": {"Zn1": "C2 1.93, C9 1.93"}, "bader_charges_e": {"Zn1": 0.78, "C9": -0.31}}, {"state": "ZnF(C₂H₅)", "formula": "ZnC₂H₅F", "bonded_neighbours_Å": {"Zn1": "F2 1.74, C3 1.90"}, "bader_charges_e": {"Zn1": 0.99, "C3": -0.27}}]}, "run_times": ["r²SCAN+rVV10 relaxation in our DFT code, with the learned potential PET-MAD choosing the steps, 12 runs (105 to 114 atoms): 30 to 486 s each on 16 vCPUs (AMD EPYC, AMD EPYC 9755, Intel Xeon).", "r²SCAN+rVV10 single point in our DFT code, with a search for lower electronic states, 12 runs (105 to 114 atoms): 50 to 353 s each on 16 vCPUs (AMD EPYC, AMD EPYC 9755, Intel Xeon, Intel Xeon Platinum 8488C).", "search for low forms with the learned potential PET-MAD and D3(BJ), 5 runs (105 to 114 atoms): 1,955 to 3,679 s each on 16 vCPUs (AMD EPYC, Intel Xeon).", "search for low forms with the learned potential PET-MAD and D3(BJ) (108 atoms): 2,340 s on 32 vCPUs (AMD EPYC).", "rev-vdW-DF2 single point in our DFT code, with a search for lower electronic states, 4 runs (105 to 114 atoms): 38 to 167 s each on 16 vCPUs (AMD EPYC, AMD EPYC 9755).", "RPBE single point in our DFT code, with a search for lower electronic states, 4 runs (105 to 114 atoms): 29 to 108 s each on 16 vCPUs (AMD EPYC, AMD EPYC 9755).", "HSE06-D3(BJ) single point in our DFT code, with a search for lower electronic states, 3 runs (105 to 108 atoms): 15 to 16 s each on one H200.", "ωB97M-V single point in our DFT code, with a search for lower electronic states, 3 runs (105 to 108 atoms): 32 to 40 s each on one H200.", "HSE06-D3(BJ) single point in our DFT code, with a search for lower electronic states (114 atoms): 18 s on one H100.", "ωB97M-V single point in our DFT code, with a search for lower electronic states (114 atoms): 45 s on one H100.", "search for a molecule's low forms with the learned potential OrbMol-v2, 6 runs (2 to 15 atoms): 11 to 43 s each on 8 vCPUs (AMD EPYC, Intel Xeon).", "r²SCAN+rVV10 relaxation of a molecule in our DFT code, with the learned potential OrbMol-v2 choosing the steps, 6 runs (2 to 15 atoms): 12 to 27 s each on 16 vCPUs (AMD EPYC).", "r²SCAN+rVV10 single point of a molecule in our DFT code, with a search for lower electronic states, 6 runs (2 to 15 atoms): 32 to 71 s each on 8 vCPUs (AMD EPYC).", "rev-vdW-DF2 single point of a molecule in our DFT code, with a search for lower electronic states, 6 runs (2 to 15 atoms): 18 to 49 s each on 8 vCPUs (AMD EPYC).", "RPBE single point of a molecule in our DFT code, with a search for lower electronic states, 6 runs (2 to 15 atoms): 9 to 28 s each on 8 vCPUs (AMD EPYC).", "HSE06-D3(BJ) single point of a molecule in our DFT code, with a search for lower electronic states, 4 runs (2 to 9 atoms): 19 to 62 s each on 8 vCPUs (AMD EPYC).", "ωB97M-V single point of a molecule in our DFT code, with a search for lower electronic states, 3 runs (2 to 8 atoms): 61 to 66 s each on 8 vCPUs (AMD EPYC).", "a run of our DFT code that needed more memory (9 atoms): 74 s on 8 vCPUs (AMD EPYC).", "ωB97M-V single point of a molecule in our DFT code, with a search for lower electronic states (9 atoms): 18 s on one H100.", "HSE06-D3(BJ) single point of a molecule in our DFT code, with a search for lower electronic states, 2 runs (9 to 15 atoms): 10 to 13 s each on one H200.", "ωB97M-V single point of a molecule in our DFT code, with a search for lower electronic states, 2 runs (9 to 15 atoms): 15 to 20 s each on one H200.", "r²SCAN+rVV10 single point of the bulk crystal in our DFT code, with a search for lower electronic states (3 atoms): 3 s on 16 vCPUs (AMD EPYC).", "rev-vdW-DF2 single point of the bulk crystal in our DFT code, with a search for lower electronic states (3 atoms): 5 s on 16 vCPUs (AMD EPYC).", "RPBE single point of the bulk crystal in our DFT code, with a search for lower electronic states (3 atoms): 4 s on 16 vCPUs (AMD EPYC).", "HSE06-D3(BJ) single point of the bulk crystal in our DFT code, with a search for lower electronic states (3 atoms): 40 s on 16 vCPUs (AMD EPYC).", "ωB97M-V single point of the bulk crystal in our DFT code, with a search for lower electronic states (3 atoms): 17 s on one H200."]}